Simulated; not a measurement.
{"formula": "RbFeP2O7", "space_group": "P2_1/c", "property": "magnetocrystalline anisotropy and orbital moments", "method": {"name": "r²SCAN with spin–orbit coupling, in the projected form, by second variation, without the spins' canting", "program": "dft", "known_error": "On insulators with first-row d³ or high-spin d⁵ ions in our tests, it missed the measured anisotropy by up to 0.35 meV per magnetic atom. On eight of those in the DFT code, second variation missed by up to 0.13 meV, which was half of that crystal's measured value, and gave the wrong sign for one with a tiny anisotropy. r²SCAN has no unique form for spins that can tilt. On 60 random magnets with small cells, in the DFT code but with older PAW data and coarser k-meshes, the spin–orbit part in its multicollinear form, which we trust less, differed from the projected form's by a median of 21%, and had the other sign for 6."}, "notes": ["These values belong to the calculated collinear order, which may well not be the real one, and another order would have others.", "In the calculated order, spins are opposed in all of the Fe–Fe pairs at 5.14 Å and in none at 5.20 Å. The real crystal's pattern can be another.", "The anisotropy is for 0 K, and includes the dipolar energy. We haven't tested the orbital moments against measurements.", "An element's sites are numbered as they come in the structure.", "The remaining notes are on the crystal's structure and ground state.", "In our tests on oxides, the gap in r²SCAN with a U missed measured ones by 0.5 eV on average, and was about as often too wide as too narrow.", "r²SCAN+U can choose the wrong magnetic order, or give one to a crystal that really has none."], "caution": "Some of these results are doubtful; see the notes after them.", "values": {"anisotropy_constant_MJ_per_m3": 0.028, "anisotropy_energy_meV_per_magnetic_atom": 0.027, "easy_axis": "[1 0 0.40]", "hard_axis": "b", "direction_is_clear_of_the_known_error": false, "orbital_moments_μB": {"spins along [1 0 0.40]": {"Fe": 0.013}, "spins along [−0.21 0 1]": {"Fe": 0.013}}}, "structure": {"cell": {"a": 7.509, "b": 10.04, "c": 8.317, "beta": 105.71}, "sites": [["Rb", "4e", 0.185, 0.1862, 0.0498], ["Fe", "4e", 0.2373, 0.5996, 0.2595], ["P", "4e", 0.1326, 0.5952, 0.8318], ["P", "4e", 0.4347, 0.6333, 0.6871], ["O", "4e", 0.0036, 0.5039, 0.2731], ["O", "4e", 0.0859, 0.7347, 0.7607], ["O", "4e", 0.149, 0.5869, 0.0152], ["O", "4e", 0.3208, 0.6044, 0.5109], ["O", "4e", 0.3319, 0.5556, 0.8075], ["O", "4e", 0.371, 0.0761, 0.77], ["O", "4e", 0.444, 0.7201, 0.2369]], "relaxed_in": "r²SCAN+U (U = 2.5 eV on Fe)", "starting_structure": "a measured one from the Crystallography Open Database"}, "ground_state": {"method": "r²SCAN+U", "program": "dft", "energy_above_hull_meV_per_atom": 0, "magnetic_order": "antiferromagnetic"}, "notes_on_the_results": {"notes": ["Spin–orbit coupling is added to the collinear state by second variation. In r²SCAN the spin moments within atomic spheres are Fe ±3.99, O1 ±0.07, O2 ±0.07, O3 ±0.08, O4 ±0.07, O6 ±0.07, O7 ±0.07 μB. This calculation leaves out the U, so its moments and gap differ from the ground state's. Without spin–orbit coupling, and on a rough k-mesh, the gap is about 2.3 eV.", "The easiest direction comes out as [1 0 0.40]. Spins along [−0.21 0 1] cost 0.0265 meV per magnetic atom more, and along b, the hardest, 0.0393. The barrier between the first two is K = 0.0282 MJ/m³. K is less than semilocal functionals usually miss by in an insulator, so which direction is easier isn't settled.", "In meV per magnetic atom, the energy along [−0.21 0 1] less that along [1 0 0.40] is made of +0.0159 from spin–orbit coupling in second variation and +0.0106 from the dipolar fields between the atoms (without a sample's shape). Half the change in each element's spin–orbit energy is Rb −0.0007, Fe +0.0072, P +0.0014, O +0.0077. That splits what two elements cause together equally between them, and would add up to the first part if second order were exact.", "Orbital moments are means over a site's atoms, projected on orthogonalised (Löwdin) atomic orbitals, in second variation, and positive where parallel to the atom's spin.", "The dipolar part is summed over the spin density of the run without spin–orbit coupling. It leaves out each atom's field on itself, taking an atom to be all the points that lie nearest to it. With touching spheres as the atoms, it would be +0.0127 meV per magnetic atom, in place of +0.0106.", "In its projected form, r²SCAN sees the spin density only along the direction that is being tested, so a tilt of the spins away from that direction has no exchange field. Symmetry lets the spins cant when they lie along some of these directions. The projected form leaves out the energy of that canting, which can exceed the whole anisotropy, and reverse its sign. Second variation in the multicollinear form, which includes canting but can also give an ion a false anisotropy, above all one of spin ½, would make the whole energy along [−0.21 0 1] less that along [1 0 0.40] +0.054 meV per magnetic atom, in place of +0.027.", "The finest k-mesh has 160 points, with a smearing of 0.05 eV. The directions are compared by their free energies at that smearing. The PAW data and the cutoff, of 594 eV, are the defaults of the DFT code."]}, "run_times": {"this_property": ["r²SCAN single point (44 atoms, 20 k-points, spin-polarised): 28 s on 8 vCPUs (Intel Xeon).", "NumPy and SciPy, dipolar sum over the spin density: 41 s on 8 vCPUs (Intel Xeon).", "r²SCAN single point with force-theorem magnetic anisotropy, continued from the converged state, 3 runs (44 atoms, 20 k-points, spin-polarised): from 88 s to 6.7 min (160-point k-mesh for the non-self-consistent bands) on 8 vCPUs (Intel Xeon), summing to 13 min.", "Together these used 1.9 vCPU-hours."]}}